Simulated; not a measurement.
{"formula": "MgAg2Au6", "space_group": "C2/m", "property": "electric field gradients and quadrupole couplings", "method": {"name": "r²SCAN", "program": "dft", "known_error": "These runs use's own PAW data, which differ from the ground state's."}, "notes": ["The gradients are for atoms at rest. Vzz is the tensor's principal value of largest size. A coupling is the size of eQVzz/h, for the isotope's tabulated quadrupole moment Q (Stone, IAEA, INDC(NDS)-0833, 2021). A site's number counts its element's sites in the structure's order.", "Spin–orbit coupling is left out, which can move the gradients at and beside Au. In our tests it moved some heavy elements' by next to nothing, and Bi's in Bi₂Se₃ by over half."], "caution": "Some of these results are doubtful; see the notes after them.", "structure": {"cell": {"a": 7.294, "b": 8.207, "c": 5.45, "beta": 99.44}, "sites": [["Mg", "2a", 0, 0, 0], ["Ag", "4i", 0.3327, 0, 0.3329], ["Au", "4h", 0, 0.165, 0.5], ["Au", "8j", 0.1672, 0.3336, 0.1656]], "relaxed_in": "r²SCAN", "starting_structure": "a calculated one from the Alexandria database"}, "values": {"sites": {"Mg": {"Vzz_1e21_V_per_m2": -0.2, "asymmetry": 0.72, "isotope": "25Mg", "quadrupole_coupling_size_MHz": 0.947, "highest_NQR_line_MHz": 0.262}, "Ag": {"Vzz_1e21_V_per_m2": 3.63, "asymmetry": 0.14}, "Au1": {"Vzz_1e21_V_per_m2": 3.13, "asymmetry": 0.63, "Vzz_axis": "at 90° to its shortest bond (to Au)", "isotope": "197Au", "quadrupole_coupling_size_MHz": 41.4, "highest_NQR_line_MHz": 22.0}, "Au2": {"Vzz_1e21_V_per_m2": 2.86, "asymmetry": 0.82, "Vzz_axis": "at 89° to its shortest bond (to Au)", "isotope": "197Au", "quadrupole_coupling_size_MHz": 37.9, "highest_NQR_line_MHz": 21.0}}}, "ground_state": {"method": "r²SCAN", "program": "dft", "energy_above_hull_meV_per_atom": 67, "magnetic_order": "none"}, "notes_on_the_results": {"notes": ["At Au1, a coarser mesh of k-points changes the gradient by 11%.", "At Au2, a coarser mesh of k-points changes the gradient by 11%.", "By Löwdin's projections in the DFT code, Au1's d orbitals hold 9.78 electrons, and dxy + dx²−y² − (dxz + dyz)/2 − dz² is 0.00, with z along the axis of Vzz; Au2's d orbitals hold 9.78 electrons, and dxy + dx²−y² − (dxz + dyz)/2 − dz² is 0.00, with z along the axis of Vzz. These counts move charge from anions to cations, so they compare only between sites with like neighbours, and to about 0.03 electron. A positive imbalance makes Vzz more positive, but uneven p orbitals, which aren't counted, often outweigh it.", "The gradient at Au1 and Au2 is less sure than the known error says. Those of linear gold(I) were 11 to 38% too small, and those of square-planar gold(III) up to 1.9 mm/s off, most of all where the measured one is near zero.", "At Mg and Ag, a coarser mesh of k-points may change the gradient by up to a quarter, or by 0.04 × 10²¹ V/m² where it is small.", "Where the asymmetry is near 1, Vzz's sign and axis say little.", "The remaining notes are on the crystal's structure and ground state.", "The crystal's relaxation moved far from the starting structure.", "The crystal's structure is within 0.1 Å of space group R-3m."]}, "run_times": {"this_property": ["r²SCAN single point with electric field gradients (9 atoms, 2,600 k-points): 1.9 min on 16 vCPUs (Intel Xeon).", "r²SCAN single point with electric field gradients on a coarser k-mesh as a check (9 atoms, 1,200 k-points): 2.6 min on 4 vCPUs (Intel Xeon).", "r²SCAN single point (9 atoms, 540 k-points): 30 s on 16 vCPUs (Intel Xeon).", "Together these used 50 vCPU-minutes."]}}